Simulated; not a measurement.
{"fragment": "CH3", "formula": "CH3", "covered_by": "tmm*, 3 in the cell, or 2.9 a nm²", "abbreviations": {"tmm": "trimethylenemethane, C4H6"}, "face": "Ru(0001)", "about": "Part of a network of reactions for the thermal atomic layer deposition of Ru on itself. The slab was cut from the crystal at rev-vdW-DF2's lattice (a = 2.711, c = 4.276 Å), and is 6.4 Å thick, with its lowest 50% of atoms held. In rev-vdW-DF2's tests of this slab with Cl, CO and an adatom, a finer k-mesh than the energies' moved an energy of adsorption by up to 0.01 eV (0.5%), a wider cell (where the site was the same) by 0.01 eV (0.6%), and more held layers by 0.07 eV (3.3%), where the percentages are of those energies' mean size.", "method": "Plane-wave PAW DFT in our DFT code. rev-vdW-DF2 made the structures and vibrations, from starts that learned potentials proposed, and r²SCAN+rVV10, optB88-vdW and RPBE are single points on those structures. optB88-vdW is close kin to rev-vdW-DF2, so their agreement shows little. RPBE has no dispersion, so it binds large fragments too weakly, to the slab and to each other. A star marks what is adsorbed. Energies are electronic, with no zero-point energy unless they say so. PET-MAD ran with D3 dispersion. The slab is Ru64, with its lowest 32 atoms held, in a cell of 1.02 nm² by 22.5 Å, with a dipole correction. Its k-mesh is 2×2 shifted for structures and 3×3 shifted for energies, which are extrapolated from a Gaussian smearing of 0.2 eV. Each energy had a search for lower electronic states. rev-vdW-DF2's also tested for a magnet, and the other methods have spin only where it found one. In a bond or a structure the slab's atoms are marked (s) and the layer's (l), and z is from the slab's highest atom under the layer alone. Atoms count as bonded within 1.22 times the sum of their covalent radii plus 0.1 Å, and hollows of different stacking aren't told apart. Wavenumbers are with the slab held still, so by the reduced mass the stretch of a bond to one of its atoms is too low, by up to about half where that atom is much the lighter. The layer is held still too, so the stretch of a heavy atom's bond to one of its light atoms can be several times too low. The layer's copies are spectators, and whatever the equation names is added to them. Every structure has that same count, which stay whole on the slab but are arranged anew, and its energy is taken against the layer alone, as its own search arranged it, which needn't be the lowest way. What is added can squeeze the spectators into the rest of a small cell, which can cost more than on a wide face at this coverage. Only a metal atom that is added, bare or in a complex, may bond to spectators, and not if one of its ligands is their like. Any other bond to one counts as another species, and so as another step. Whether such a layer would form, or last at a process's temperature, isn't tested here.", "the_layer_alone_in_rev-vdW-DF2": {"copies_by_their_bonds": {"C to 1 Ru (×3)": 2, "C to 1 Ru (×4)": 1}}, "known_errors": ["Against 9 binding energies of H, O and small molecules on Ru, Rh and Ir, derived from measurements, the mean absolute error was 0.33 eV (29% of the mean size) in rev-vdW-DF2, 0.49 (43%) in r²SCAN+rVV10, 0.33 (29%) in optB88-vdW and 0.29 (25%) in RPBE. In rev-vdW-DF2, all of them were too strong. RPBE's error is mostly that of NH₃ and two alkanes, which it binds too weakly or not at all. In rev-vdW-DF2, 7 differences between them of over 0.2 eV (0.61 on average) were 25% off, and 100% had the right sign. So rev-vdW-DF2 missed our pass mark (0.2 eV and 25%, with differences under 50% off and 85% right in sign). Trends between faces are barely tested. No measured case had a halogen, a precursor or a large ligand, or was on Mo or a compound.", "That check is of clean faces. Among spectators only two values were checked, water's binding among O on Ru and CO's barrier to burning among O on Rh (with 0.44 of a layer, against the measured 0.5), and the mean absolute error was 0.18 eV (20% of the mean size) in rev-vdW-DF2, 0.33 (37%) in r²SCAN+rVV10, 0.18 (21%) in optB88-vdW and 0.27 (30%) in RPBE. These are too few for a pass.", "A lower arrangement may exist. A fragment that is no step's reactant has seldom had such a start.", "Of 161 random states and tops on covered faces, a search twice as long from another seed found one lower by over 0.1 eV for 29 (18%), by 1.12 eV at most, and only a higher one for 25. It found one for 1 of the 2 that had none.", "In 14 random cases with no spin in the narrower cells, VASP's r²SCAN+rVV10 gave the saddles' heights over their two ends within 0.008 eV of this program's on average (1.0% of their mean size), and 0.04 eV at worst."], "search": "The learned potential PET-MAD relaxed 72 starts, and then 32 changes to the lowest. Some were set aside, as a spectator broke up (16 starts); it bonded to a spectator (7 starts). Another learned potential relaxed the lowest again. DFT relaxed 5 of the proposed structures.", "reaction": "CH3(g) → CH3*", "its_energy_eV": {"covered": {"rev-vdW-DF2": -1.84, "r²SCAN+rVV10": -1.82, "optB88-vdW": -1.68, "RPBE": -0.76, "range": "1.08 eV, 71% of their mean size (0.16 eV without RPBE)", "signs": "agree"}, "clean": {"rev-vdW-DF2": -2.48, "r²SCAN+rVV10": -2.46, "optB88-vdW": -2.33, "RPBE": -1.78}}, "rise_from_the_clean_face_eV": {"rev-vdW-DF2": 0.64, "r²SCAN+rVV10": 0.65, "optB88-vdW": 0.65, "RPBE": 1.03, "range": "0.39 eV, 53% of their mean size (0.01 eV without RPBE)", "signs": "agree"}, "in_rev-vdW-DF2": {"bonded": "C to 3 Ru", "bonded_on_the_clean_face": "C to 3 Ru", "bonds_to_the_slab_Å": {"C1–Ru(s)": [2.25, 2.28, 2.4]}, "own_bonds_Å": {"C1–H2": 1.12, "C1–H3": 1.11, "C1–H4": 1.12}, "bader_charge_e": -0.32, "bader_charges_e": {"C1": -0.37, "H2": 0.0, "H3": 0.03, "H4": 0.02}, "work_function_eV": {"the_layer_alone": 4.04, "with_it": 4.04}, "wavenumbers_cm-1": "207 292 368 382 512 587 1131 1309 1329 2750 2807 2844", "to_the_nearest_spectators_Å": ["H2–H(l) 1.87", "H3–H(l) 2.00", "H4–H(l) 2.10"], "structure_Å": "C1 0.00 0.00 1.66; H2 -0.11 -1.04 2.05; H3 -0.81 0.60 2.13; H4 0.96 0.40 2.08; Ru(s) -0.01 -1.67 -0.07; Ru(s) -1.27 0.67 -0.07; Ru(s) 1.35 0.63 -0.07; H(l) 1.61 -1.57 2.55; H(l) -2.07 -0.88 2.61; H(l) 1.97 2.18 2.54"}, "run_times": ["a search for a fragment's layers with the learned potential PET-MAD (124 atoms): 1,843 s on 16 vCPUs (AMD EPYC).", "anneals by molecular dynamics, and relaxations with a learned potential, and not DFT (94 atoms): 102 s on one shared H100.", "relaxations with a learned potential, and not DFT, 2 runs (94 to 98 atoms): 1 to 2 s each on one shared H100.", "rev-vdW-DF2 relaxation of a slab in our DFT code, 9 runs (94 to 98 atoms): 52 to 191 s each on 16 vCPUs (AMD EPYC, Intel Xeon).", "rev-vdW-DF2 single point on a slab in our DFT code, with a search for lower electronic states, 4 runs (94 to 98 atoms): 39 to 356 s each on 16 vCPUs (AMD EPYC, Intel Xeon).", "a search for a fragment's poses with the learned potential PET-MAD (68 atoms): 67 s on 16 vCPUs (AMD EPYC).", "a search for a fragment's poses among spectators with the learned potential PET-MAD (98 atoms): 284 s on 16 vCPUs (AMD EPYC).", "r²SCAN+rVV10 single point on a slab in our DFT code, with a search for lower electronic states, 2 runs (94 to 98 atoms): 205 to 462 s each on 16 vCPUs (Intel Xeon).", "optB88-vdW single point on a slab in our DFT code, with a search for lower electronic states, 2 runs (94 to 98 atoms): 66 to 181 s each on 16 vCPUs (Intel Xeon).", "RPBE single point on a slab in our DFT code, with a search for lower electronic states, 2 runs (94 to 98 atoms): 52 to 70 s each on 16 vCPUs (Intel Xeon).", "rev-vdW-DF2 force constants of an adsorbate by finite differences in our DFT code (98 atoms): 437 s on 16 vCPUs (AMD EPYC)."]}